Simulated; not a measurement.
{"formula": "BaLaAg2", "space_group": "P2_1/m", "property": "electric field gradients and quadrupole couplings", "method": {"name": "r²SCAN", "program": "dft", "known_error": "In our tests on 74 crystals, 83 quadrupole couplings of various elements lay typically 10% from the measured ones, and within 25% four times in five, though small ones can be far off."}, "notes": ["The gradients are for atoms at rest. Vzz is the tensor's principal value of largest size. A coupling is the size of eQVzz/h, for the isotope's tabulated quadrupole moment Q (Stone, IAEA, INDC(NDS)-0833, 2021). A site's number counts its element's sites in the structure's order."], "caution": "Some of these results are doubtful; see the notes after them.", "values": {"sites": {"Ba": {"Vzz_1e21_V_per_m2": -8.18, "asymmetry": 0.95, "isotope": "137Ba", "quadrupole_coupling_size_MHz": 46.7, "highest_NQR_line_MHz": 26.6}, "La": {"Vzz_1e21_V_per_m2": 6.07, "asymmetry": 0.54, "Vzz_axis": "towards a neighbouring Ag", "isotope": "139La", "quadrupole_coupling_size_MHz": 30.2, "highest_NQR_line_MHz": 6.28}, "Ag1": {"Vzz_1e21_V_per_m2": -9.65, "asymmetry": 0.41}, "Ag2": {"Vzz_1e21_V_per_m2": 7.04, "asymmetry": 0.01}}}, "structure": {"cell": {"a": 6.269, "b": 5.026, "c": 8.093, "beta": 95.95}, "sites": [["Ba", "2e", 0.1357, 0.25, 0.1885], ["La", "2e", 0.3643, 0.25, 0.6748], ["Ag", "2e", 0.6091, 0.25, 0.0471], ["Ag", "2e", 0.8552, 0.25, 0.5226]], "relaxed_in": "r²SCAN", "starting_structure": "a calculated one from the Open Quantum Materials Database"}, "ground_state": {"method": "r²SCAN", "program": "dft", "energy_above_hull_meV_per_atom": 48, "magnetic_order": "none"}, "notes_on_the_results": {"notes": ["At Ba, Ag1 and Ag2, a coarser mesh of k-points may change the gradient by up to a quarter, or by 0.04 × 10²¹ V/m² where it is small.", "Where the asymmetry is near 1, Vzz's sign and axis say little.", "The remaining notes are on the crystal's structure and ground state.", "Another structure of this formula, one from Alexandria in space group P4/mmm, lies 25 meV per atom below the crystal."]}, "run_times": {"this_property": ["r²SCAN single point with electric field gradients, 2 runs (8 atoms): 41 s (720 k-points) and 70 s (1,560 k-points) on 16 vCPUs (Intel Xeon)."]}}